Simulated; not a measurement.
{"formula": "Ca6AgZn2", "space_group": "Immm", "property": "electric field gradients and quadrupole couplings", "method": {"name": "r²SCAN", "program": "dft", "known_error": "These runs use the DFT code's usual PAW data, as the ground state did."}, "notes": ["The gradients are for atoms at rest. Vzz is the tensor's principal value of largest size. A coupling is the size of eQVzz/h, for the isotope's tabulated quadrupole moment Q (Stone, IAEA, INDC(NDS)-0833, 2021). A site's number counts its element's sites in the structure's order.", "The gradients are those of the magnetic state, whose order, uneven filling of the orbitals or slight distortion can give a site a gradient or an asymmetry that the structure's symmetry forbids. Where it makes a site's atoms differ, the largest is given. An NQR line leaves out the hyperfine field of that order, which would split it."], "caution": "The crystal's structure or ground state is in some doubt; see the notes after the results.", "values": {"sites": {"Ca1": {"Vzz_1e21_V_per_m2": -0.45, "asymmetry": 0.73, "isotope": "43Ca", "quadrupole_coupling_size_MHz": 0.445, "highest_NQR_line_MHz": 0.09}, "Ca2": {"Vzz_1e21_V_per_m2": 1.77, "asymmetry": 0.69, "isotope": "43Ca", "quadrupole_coupling_size_MHz": 1.74, "highest_NQR_line_MHz": 0.354}, "Ca3": {"Vzz_1e21_V_per_m2": -2.64, "asymmetry": 0.12, "isotope": "43Ca", "quadrupole_coupling_size_MHz": 2.6, "highest_NQR_line_MHz": 0.557}, "Ag1": {"Vzz_1e21_V_per_m2": 3.43, "asymmetry": 0.31}, "Ag2": {"Vzz_1e21_V_per_m2": -4.41, "asymmetry": 0.75}, "Zn1": {"Vzz_1e21_V_per_m2": -2.18, "asymmetry": 0.18, "Vzz_axis": "along b", "isotope": "67Zn", "quadrupole_coupling_size_MHz": 6.42, "highest_NQR_line_MHz": 1.91}, "Zn2": {"Vzz_1e21_V_per_m2": -0.92, "asymmetry": 0.32, "Vzz_axis": "along c (towards a neighbouring Zn)", "isotope": "67Zn", "quadrupole_coupling_size_MHz": 2.72, "highest_NQR_line_MHz": 0.8}}}, "structure": {"cell": {"a": 10.279, "b": 10.105, "c": 10.791}, "sites": [["Ca", "8l", 0, 0.3105, 0.3341], ["Ca", "8m", 0.188, 0, 0.2525], ["Ca", "8n", 0.1752, 0.2697, 0], ["Ag", "2a", 0, 0, 0], ["Ag", "2c", 0.5, 0.5, 0], ["Zn", "4e", 0.3291, 0, 0], ["Zn", "4j", 0.5, 0, 0.3852]], "relaxed_in": "r²SCAN", "starting_structure": "a calculated one from the Alexandria database"}, "ground_state": {"method": "r²SCAN", "program": "dft", "energy_above_hull_meV_per_atom": 39, "magnetic_order": "ferromagnetic", "kind_of_order_is_decided_in_this_method": false}, "notes_on_the_results": {"notes": ["At Ca1, Ca2, Ca3, Ag1 and Ag2, a coarser mesh of k-points may change the gradient by up to a quarter, or by 0.04 × 10²¹ V/m² where it is small.", "The remaining notes are on the crystal's structure and ground state.", "The magnetic order is undecided, since no order with opposed spins was tried. DFT often gives a metal weak moments that the real one lacks, so this one's may not be real."]}, "run_times": {"this_property": ["r²SCAN single point with electric field gradients (18 atoms, 7×7×7 k-mesh, spin-polarised): 8.3 min on 16 vCPUs (Intel Xeon).", "r²SCAN single point with electric field gradients on a coarser k-mesh as a check (18 atoms, 192 k-points, spin-polarised): 3.4 min on 16 vCPUs (Intel Xeon).", "Together these used 3.1 vCPU-hours."]}}